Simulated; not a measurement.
{"formula": "Ta8Co", "space_group": "I4/mmm", "property": "relaxed structure and formation energy", "method": {"name": "r²SCAN", "program": "dft", "known_error": "On magnetic metals in our tests, it missed measured formation enthalpies by 0.08 eV per atom and volumes by 2% on average. Its competing phases and elements may have used one too. Put on one zero, their energies agreed within 0.13 meV per atom in nine of ten, but about one magnetic run in fifty ended in another state."}, "notes": ["A learned potential took the relaxation's first steps, and DFT finished it. No distortion of lower symmetry was looked for, except any that an order of spins or orbitals brings, so the crystal may be unstable against one.", "The values with spin–orbit coupling rest on a further run, with no atom moved and the spins started along c. All the others leave it out.", "The hull is built from a list of measured and predicted phases of these elements, in the same method. Most of those were relaxed by a learned potential and then loosely by DFT, which in a few left the potential's cell as it was.", "In our tests the cohesive energies of 22 transition metals missed by 0.4 eV per atom on average, and a compound carries its elements' errors in proportion.", "The states at the Fermi level are averaged over about 0.1 eV.", "A label such as Ta1 counts that element's sites, in the structure's order.", "The formation energy is relative to bcc Ta and ferromagnetic fcc Co (lower in r²SCAN than its usual form).", "Our list of phases has no other structure of this formula, so none was compared.", "r²SCAN puts the magnetic metals Cr, Fe and Co too low in energy beside many of their compounds, so one that has been made can seem unstable, most of all where that element is among its competing phases. In our tests, the formation energies of CoSb, Co₂P, Zr₂Co, HfCo₂, FeGe, FeSi and Cr₃Si lay about 0.1 to 0.2 eV per atom above measured ones, but those of Pt's alloys with Cr or Fe (CrPt₃, FePt, FePt₃ and Fe₃Pt) lay about as far below.", "r²SCAN can give a metal moments that are too large, or that the real one lacks, and can choose the wrong order."], "caution": "Some of these results are doubtful; see the notes after them.", "structure": {"cell": {"a": 9.652, "c": 3.332}, "sites": [["Ta", "8h", 0.338, 0.338, 0], ["Ta", "8i", 0.3314, 0, 0], ["Co", "2a", 0, 0, 0]], "relaxed_in": "r²SCAN", "before_relaxation": {"source": "a calculated one from the Alexandria database", "space_group": "I4/mmm", "cell": {"a": 9.682, "c": 3.338}, "sites": [["Ta", "8h", 0.3382, 0.3382, 0], ["Ta", "8i", 0.3306, 0, 0], ["Co", "2a", 0, 0, 0]]}}, "values": {"formation_energy_eV_per_atom": -0.014, "energy_above_hull_meV_per_atom": 53, "cohesive_energy_eV_per_atom": 7.61, "band_gap_eV": 0.0, "states_at_fermi_level_per_eV_per_atom": 0.87, "unenhanced_sommerfeld_coefficient_mJ_per_K2_per_mol_of_atoms": 2.04, "density_g_per_cm3": 16.12, "volume_Å3_per_atom": 17.24, "magnetic_order": "ferrimagnetic", "kind_of_order_is_decided_in_this_method": false, "net_moment_μB_per_formula_unit": 0.34, "formation_energy_with_spin_orbit_eV_per_atom": -0.016, "band_gap_with_spin_orbit_eV": 0.0, "states_at_fermi_level_with_spin_orbit_per_eV_per_atom": 0.89, "dimensions_of_bonding": 3, "is_polar": false, "nearest_neighbours_Å": {"Ta–Co": 2.77, "Ta–Ta": 2.81}, "neighbours": {"Ta1": "2 Co at 2.77 Å and 12 Ta at 2.81 to 3.33 Å", "Ta2": "13 Ta (8 at 2.81 to 2.84 and 5 at 3.25 to 3.33 Å) and 1 Co at 3.20 Å", "Co": "12 Ta (8 at 2.77 and 4 at 3.20 Å)"}, "shortest_distances_of_other_pairs_Å": {"Co–Co": 3.33}, "lowest_mixture_of_other_formulas": [{"formula": "Ta", "space_group": "P-42_1m", "share_of_atoms": 0.667, "formation_energy_eV_per_atom": -0.01, "lies_below_the_elements_reference": true, "structure_is_from": "the Materials Project"}, {"formula": "Ta2Co", "space_group": "I4/mcm", "share_of_atoms": 0.333, "formation_energy_eV_per_atom": -0.18, "structure_is_from": "the Materials Project"}], "energy_above_that_mixture_meV_per_atom": 53}, "notes_on_the_results": {"notes": ["The relaxed crystal is itself among the listed phases, one from Alexandria.", "The magnetic order is undecided, since the lowest states are too close to rank with confidence.", "A non-collinear magnetic order, of which none was calculated, is likely to be lower."]}, "run_times": {"relaxation_and_ground_state": ["The learned potential PET-OMat, first guess at the structure, which DFT may not use (9 atoms): 11 s on 4 vCPUs (Intel Xeon).", "r²SCAN single point, 6 runs (9 atoms): from 5 s (375 k-points, light settings) to 26 s (320 k-points, spin-polarised, light settings) on 4 vCPUs, summing to 98 s.", "r²SCAN single point, 8 runs (spin-polarised): from 15 s (9 atoms, 768 k-points) to 75 s (36 atoms, 192 k-points) on 16 vCPUs, summing to 4.8 min.", "r²SCAN single point (36 atoms, 80 k-points, spin-polarised, light settings): 4 s on one H100 GPU.", "r²SCAN relaxation, 2 runs (spin-polarised): 36 s (9 atoms, 375 k-points, 5 steps) and 85 s (18 atoms, 160 k-points, 4 steps) on 4 vCPUs (Intel Xeon 6975P-C).", "r²SCAN relaxation (36 atoms, 72 k-points, spin-polarised, 5 steps): 46 s on 16 vCPUs (AMD EPYC).", "r²SCAN single point with band energies (9 atoms, 768 k-points, bands at 150 k-points, spin-polarised): 24 s on 16 vCPUs (Intel Xeon).", "r²SCAN single point with density of states (9 atoms, 135 k-points, 1,080-point k-mesh for the density of states, spin-polarised): 13 s on 16 vCPUs (AMD EPYC).", "r²SCAN+SOC single point with density of states (9 atoms, 135 k-points, 1,080-point k-mesh for the density of states): 8.6 min on 4 vCPUs (Intel Xeon Platinum 8259CL).", "Together these used 2.5 vCPU-hours and 4 s of an H100."]}}